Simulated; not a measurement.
{"formula": "LaNiCu2Zn", "space_group": "Imm2", "property": "electric field gradients and quadrupole couplings", "method": {"name": "r²SCAN", "program": "our DFT code", "known_error": "In our tests on 74 crystals, 83 quadrupole couplings of various elements lay typically 10% from the measured ones, and within 25% four times in five, though small ones can be far off."}, "notes": ["The gradients are for atoms at rest. Vzz is the tensor's principal value of largest size. A coupling is the size of eQVzz/h, for the isotope's tabulated quadrupole moment Q (Stone, IAEA, INDC(NDS)-0833, 2021). A site's number counts its element's sites in the structure's order.", "The gradient at Ni is less sure than the known error says. In our repeats of gradients over 0.3 × 10²¹ V/m² that passed our other checks, our DFT code's and VASP's sizes differed by over a quarter at 17 of 48 sites of Ni and 12 of 44 of Ir, against 4% of all others."], "caution": "Some of these results are doubtful; see the notes after them.", "values": {"sites": {"La": {"Vzz_1e21_V_per_m2": 3.14, "asymmetry": 0.15, "isotope": "139La", "quadrupole_coupling_size_MHz": 15.6, "highest_NQR_line_MHz": 3.34}, "Ni": {"Vzz_1e21_V_per_m2": -3.33, "asymmetry": 0.17, "isotope": "61Ni", "quadrupole_coupling_size_MHz": 13.1, "highest_NQR_line_MHz": 6.56}, "Cu1": {"Vzz_1e21_V_per_m2": -4.14, "asymmetry": 0.01, "Vzz_axis": "along c (towards a neighbouring Ni)", "isotope": "63Cu", "quadrupole_coupling_size_MHz": 22.0, "highest_NQR_line_MHz": 11.0}, "Cu2": {"Vzz_1e21_V_per_m2": -0.83, "asymmetry": 0.83, "Vzz_axis": "along b", "isotope": "63Cu", "quadrupole_coupling_size_MHz": 4.43, "highest_NQR_line_MHz": 2.46}, "Zn": {"Vzz_1e21_V_per_m2": 0.96, "asymmetry": 0.41, "isotope": "67Zn", "quadrupole_coupling_size_MHz": 2.82, "highest_NQR_line_MHz": 0.819}}}, "structure": {"cell": {"a": 3.959, "b": 4.006, "c": 10.67}, "sites": [["La", "2a", 0, 0, 0], ["Ni", "2a", 0, 0, 0.3936], ["Cu", "2a", 0, 0, 0.6216], ["Cu", "2b", 0, 0.5, 0.2596], ["Zn", "2b", 0, 0.5, 0.7578]], "relaxed_in": "r²SCAN", "starting_structure": "a calculated one from the Alexandria database"}, "ground_state": {"method": "r²SCAN", "program": "our DFT code", "energy_above_hull_meV_per_atom": 67, "magnetic_order": "none"}, "notes_on_the_results": {"notes": ["At Cu2, a coarser mesh of k-points changes the gradient by 6%.", "By Löwdin's projections, Cu1's d orbitals hold 9.75 electrons, and dxy + dx²−y² − (dxz + dyz)/2 − dz² is 0.00, with z along the axis of Vzz; Cu2's d orbitals hold 9.78 electrons, and dxy + dx²−y² − (dxz + dyz)/2 − dz² is 0.00, with z along the axis of Vzz. These counts move charge from anions to cations, so they compare only between sites with like neighbours, and to about 0.03 electron. A positive imbalance makes Vzz more positive, but uneven p orbitals, which aren't counted, often outweigh it.", "At La, Ni and Zn, a coarser mesh of k-points may change the gradient by up to a quarter, or by 0.04 × 10²¹ V/m² where it is small.", "Where the asymmetry is near 1, Vzz's sign and axis say little."]}, "run_times": {"this_property": ["Our DFT code, r²SCAN single point with electric field gradients (5 atoms, 5,400 k-points): 52 s on 16 vCPUs (AMD EPYC).", "Our DFT code, r²SCAN single point with electric field gradients (5 atoms, 2,048 k-points): 80 s on 4 vCPUs (AMD EPYC).", "Our DFT code, r²SCAN single point (5 atoms, 1,125 k-points): 64 s on 4 vCPUs (AMD EPYC).", "Together these used 23 vCPU-minutes."]}}